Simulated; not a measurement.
{"formula": "La3SbAs", "space_group": "Pnma", "property": "relaxed structure and formation energy", "method": {"name": "r²SCAN+rVV10", "program": "dft"}, "notes": ["The values with spin–orbit coupling rest on a further run, with no atom moved and the spins started along c. All the others leave it out.", "The hull is built from a list of measured and predicted phases of these elements, in the same method. Most of those were relaxed by a learned potential and then loosely by DFT, which in a few left the potential's cell as it was.", "The states at the Fermi level are averaged over about 0.1 eV.", "A label such as La1 counts that element's sites, in the structure's order.", "The formation energy is relative to double hcp La, rhombohedral Sb and grey As.", "Our list of phases has no other structure of this formula, so none was compared."], "caution": "Some of these results are doubtful; see the notes after them.", "values": {"formation_energy_eV_per_atom": -1.343, "energy_above_hull_meV_per_atom": 46, "cohesive_energy_eV_per_atom": 5.05, "band_gap_eV": 0.0, "states_at_fermi_level_per_eV_per_atom": 0.42, "unenhanced_sommerfeld_coefficient_mJ_per_K2_per_mol_of_atoms": 0.99, "density_g_per_cm3": 6.4, "volume_Å3_per_atom": 31.84, "magnetic_order": "antiferromagnetic", "kind_of_order_is_decided_in_this_method": false, "net_moment_μB_per_formula_unit": 0.0, "formation_energy_with_spin_orbit_eV_per_atom": -1.346, "band_gap_with_spin_orbit_eV": 0.0, "states_at_fermi_level_with_spin_orbit_per_eV_per_atom": 0.42, "dimensions_of_bonding": 3, "is_polar": false, "nearest_neighbours_Å": {"La–As": 3.0, "La–Sb": 3.22}, "neighbours": {"La1": "3 As at 3.09 Å, 2 Sb at 3.46 and 3.55 Å and 9 La at 3.89 to 4.13 Å", "La2": "3 As (2 at 3.00 and 1 at 3.59 Å), 2 Sb at 3.34 Å and 5 La (2 at 3.67, 1 at 3.72 and 2 at 3.89 Å)", "La3": "1 As at 3.01 Å, 4 Sb (2 at 3.22 and 2 at 3.32 Å) and 5 La (1 at 3.72, 2 at 4.02 and 2 at 4.10 Å)", "Sb": "8 La at 3.22 to 3.55 Å", "As": "7 La (6 at 3.00 to 3.09 and 1 at 3.59 Å)"}, "lowest_mixture_of_other_formulas": [{"formula": "La2Sb", "space_group": "I4/mmm", "share_of_atoms": 0.6, "formation_energy_eV_per_atom": -1.091, "structure_is_from": "the Materials Project"}, {"formula": "LaAs", "space_group": "Fm-3m", "share_of_atoms": 0.4, "formation_energy_eV_per_atom": -1.834, "structure_is_from": "the Materials Project"}], "energy_above_that_mixture_meV_per_atom": 46}, "structure": {"cell": {"a": 8.538, "b": 4.455, "c": 16.742}, "sites": [["La", "4c", 0.0028, 0.25, 0.104], ["La", "4c", 0.1384, 0.25, 0.5512], ["La", "4c", 0.339, 0.25, 0.787], ["Sb", "4c", 0.3733, 0.25, 0.1999], ["As", "4c", 0.2186, 0.25, 0.9557]], "relaxed_in": "r²SCAN+rVV10", "before_relaxation": {"source": "a calculated one from the Alexandria database", "space_group": "Pnma", "cell": {"a": 8.673, "b": 4.445, "c": 16.635}, "sites": [["La", "4c", 0.0087, 0.25, 0.1059], ["La", "4c", 0.1429, 0.25, 0.5464], ["La", "4c", 0.3388, 0.25, 0.7875], ["Sb", "4c", 0.3744, 0.25, 0.1978], ["As", "4c", 0.2076, 0.25, 0.953]]}}, "notes_on_the_results": {"notes": ["DFT reaches this structure both by itself and after a learned potential has taken the relaxation's first steps. No distortion of lower symmetry was looked for, except any that an order of spins or orbitals brings, so the crystal may be unstable against one.", "Through their 3 As, La1 and La2 each share edges with 3 La, and corners with 12 La (La–As–La 68 to 163°). Through its 1 As, La3 shares corners with 6 La (La–As–La 68 to 163°). That count leaves out Sb.", "The magnetic order is undecided, since the lowest states are too close to rank with confidence. Only some starts reach its moments, and DFT often gives such a metal moments that the real one lacks, so this one's may not be real."], "on_the_method": {"known_error": "On compounds with a large volume per atom in our tests, it missed measured formation enthalpies by 0.06 eV per atom and volumes by 1.7% on average. Its competing phases and elements may have used any of our builds. Put on one zero, their energies agreed within 0.13 meV per atom in nine of ten, but about one magnetic run in fifty ended in another state."}}, "run_times": {"relaxation_and_ground_state": ["The learned potential PET-MAD, first guess at the structure, which DFT may not use (20 atoms): 22 s on 4 vCPUs (AMD EPYC).", "r²SCAN+rVV10 single point, 2 runs (20 atoms, 16 k-points, spin-polarised): 89 s to 1.9 min each on 4 vCPUs (Intel Xeon).", "r²SCAN+rVV10 single point, 18 runs: from 13 s (20 atoms, 80 k-points, light settings) to 2.6 min (20 atoms, 144 k-points, spin-polarised) on 16 vCPUs, summing to 18 min.", "r²SCAN+rVV10 relaxation, 3 runs (20 atoms): from 43 s (72 k-points, 7 steps) to 89 s (64 k-points, spin-polarised, 6 steps) on 16 vCPUs, summing to 3.3 min.", "r²SCAN+rVV10 single point with band energies (20 atoms, 144 k-points, bands at 100 k-points, spin-polarised): 3.6 min on 16 vCPUs (AMD EPYC).", "r²SCAN+rVV10 single point with density of states (20 atoms, 32 k-points, 256-point k-mesh for the density of states, spin-polarised): 84 s on 16 vCPUs (AMD EPYC).", "r²SCAN+rVV10+SOC single point with density of states (20 atoms, 32 k-points, 256-point k-mesh for the density of states): 7.0 min on 16 vCPUs (AMD EPYC).", "Together these used 9.0 vCPU-hours."]}}